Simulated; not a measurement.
{"formula": "Ti6Fe5Co", "space_group": "Cmmm", "property": "Bader charges", "method": {"name": "r²SCAN, with Bader's analysis of the density", "program": "our DFT code", "known_error": "In our tests on over 100 crystals, our DFT code's and VASP's mean charges of an element differed by 0.01 e in the median, and by about 0.3 e at most, in perchlorates, where our DFT code's match a calculation with all the electrons."}, "notes": ["A Bader charge is not an oxidation state: in a salt it's usually smaller, and in an alloy it also counts how the atoms share the space.", "Our own script averages the atoms' charges, and gives any maximum of the density on a bond between two like atoms of a non-metal or metalloid to those atoms.", "Electrons between the atoms, as in an electride, count as an atom's unless the density has a maximum there.", "The remaining notes are on the crystal's structure and ground state.", "r²SCAN puts the magnetic metals Cr, Fe and Co too low in energy beside many of their compounds, so one that has been made can seem unstable, most of all where that element is among its competing phases.", "r²SCAN can give a metal moments that are too large, or that the real one lacks, and can choose the wrong order."], "structure": {"cell": {"a": 4.181, "b": 12.543, "c": 5.897}, "sites": [["Ti", "4k", 0, 0, 0.2486], ["Ti", "8n", 0, 0.3326, 0.2499], ["Fe", "2b", 0.5, 0, 0], ["Fe", "4i", 0, 0.1667, 0], ["Fe", "4j", 0, 0.1663, 0.5], ["Co", "2c", 0.5, 0, 0.5]], "relaxed_in": "r²SCAN", "starting_structure": "a calculated one from the Alexandria database"}, "values": {"mean_charges_e": {"Ti": 1.29, "Fe": -1.3, "Co": -1.28}, "mean_basin_volumes_Å3": {"Ti": 9.6, "Fe": 16.2, "Co": 16.1}}, "ground_state": {"method": "r²SCAN", "program": "our DFT code", "energy_above_hull_meV_per_atom": 9, "magnetic_order": "ferrimagnetic"}, "run_times": {"this_property": ["Our DFT code, r²SCAN single point with Bader charges (12 atoms, 576 k-points, spin-polarised): 1.7 min on 16 vCPUs (AMD EPYC)."]}}